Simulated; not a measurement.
{"formula": "CaRhAl", "space_group": "Pbcm", "property": "plasma frequency and Fermi velocity", "method": {"name": "r²SCAN", "program": "The DFT code and BoltzTraP2 26.3.1", "known_error": "In our tests on 28 metals, its plasma frequencies missed the measured ones by 13% in the median and were mostly too high, most of all in the magnets Fe and FeSn, at 1.7 and 2.6 times the measured."}, "notes": ["BoltzTraP2 interpolated the bands from 385 irreducible k-points. The sums over the Fermi surface are at 300 K, without spin–orbit coupling. The plasma frequency is Drude's, unscreened. All electrons are taken to have one mean free path λ, which isn't calculated. Correlations that make electrons heavier are left out."], "values": {"plasma_frequency_eV": 3.21, "rms_fermi_velocity_1e5_m_per_s": 3.74, "resistivity_times_mean_free_path_1e-16_ohm_m2": 20.7, "lowest_plasma_frequency_eV": 2.06, "highest_plasma_frequency_eV": 3.9, "resistivity_times_mean_free_path_along_best_axis_1e-16_ohm_m2": 16.2, "resistivity_times_mean_free_path_along_worst_axis_1e-16_ohm_m2": 38.4}, "structure": {"cell": {"a": 5.744, "b": 7.456, "c": 5.661}, "sites": [["Ca", "4d", 0.134, 0.1002, 0.25], ["Rh", "4d", 0.3775, 0.4808, 0.25], ["Al", "4c", 0.6004, 0.25, 0]], "relaxed_in": "r²SCAN", "starting_structure": "a calculated one, made by putting other elements into a structure from the Materials Project or the Crystallography Open Database and relaxing it with the learned potential PET-OMat"}, "ground_state": {"method": "r²SCAN", "program": "dft", "energy_above_hull_meV_per_atom": 55, "magnetic_order": "none"}, "notes_on_the_results": {"notes": ["The plasma frequency is 3.90 eV along b, 3.39 along c and 2.06 along a, with a root mean square of 3.21. On their own k-mesh, these sums have 0.57 states per eV and atom at the Fermi level.", "The resistivity times λ is 16.2 × 10⁻¹⁶ Ω m² along b, 17.4 along c and 38.4 along a, with a harmonic mean of 20.7."]}, "run_times": {"this_property": ["r²SCAN single point with band energies, 5 runs (12 atoms, 200 k-points): from 11 s (bands at 66 k-points) to 17 s (bands at 320 k-points) on 16 vCPUs (AMD EPYC), summing to 70 s.", "BoltzTraP2, band interpolation and Boltzmann transport, 3 runs (12 atoms): from 3 s (6 bands, 66 irreducible k-points) to 5 s (7 bands, 385 irreducible k-points) on 4 vCPUs (AMD EPYC), summing to 12 s.", "Together these used 19 vCPU-minutes."]}}